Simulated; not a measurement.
{"property": "core-level binding energies and their shifts (XPS)", "surface": "bare Cu(111)", "species": "SnCl4 (tin tetrachloride), after a reaction on the surface. It is split into Cl2Sn (bonded to the surface's Cu) and 2 × Cl (bonded to the surface's Cu). Within the adsorbate 2 Sn–Cl bonds opened.", "structure_from": "r²SCAN+rVV10 in our DFT code relaxed it, after a search with a learned potential. That search was for the whole adsorbate and met this product on the way, so other products may lie lower, and the barrier to it wasn't calculated. In that functional it lies at -3.73 eV from the clean slab and the free adsorbate.", "series": ["Core levels of the products of the adsorption of compounds of Sn on bare Cu(111), changing the ligands", "Core levels of the products of the adsorption of the compounds MCl4 on bare Cu(111), changing the central atom M", "Core levels of the products of the adsorption of SnCl4 on the close-packed faces of bare metals, changing the metal", "Core levels of the products of the adsorption of SnCl4 on the metals, nitrides and oxides that meet in selective deposition, changing the surface"], "slab": "The slab was cut from the bulk crystal, with 4 atomic layers. The lowest 2 are held at the bulk's places. Here its cell has 64 Cu, Sn and 4 Cl in all, on 0.88 nm², which makes 1.14 of the added species per nm².", "definition": "A binding energy is the energy that takes one electron out of that atom's core shell, with the other electrons relaxed and the nuclei held, as in the main line of an X-ray photoelectron spectrum (XPS). It counts from the Fermi level. For a shift from a gas, the clean face's work function is added. A shift is this line less the other, so that a positive one is a higher binding energy. Its initial-state part is the change in the depth of the shell's Kohn–Sham level without a hole, and its final-state part is the rest, which is negative where the hole is better screened. Satellites, multiplets and vibrations are left out.", "method": "Plane-wave PAW DFT in VASP 6.6.1, in r²SCAN, RPBE and PBEsol, all on that one structure, with a cutoff of 450 eV, real-space projectors, Gaussian smearing of 0.15 eV, a shifted 4×4 mesh, and the Coulomb kernel cut off across the vacuum. The PAW files are Cu, Sn_d and Cl_GW. Each energy is the difference of two self-consistent total energies, with and without the hole (ΔSCF). The hole is spherical and has no spin, and the rest of the core is frozen. The runs have no spin. The electron goes to the Fermi level. Our own classical correction, for a charge and its mirror image with the calculated dipole, takes out the repulsion of the hole's periodic images. Charges are Bader's, from critic2, and count the hole's own. They're only a rough guide to a shift, since a hole makes its atom's basin swell, and the border between two atoms of one element moves easily. So a species' gain of Bader electrons overstates what the hole draws from the slab, most of all where its atom is bonded to the surface. A bond here is a distance within about 0.4 Å of the sum of two covalent radii.", "scale": "The calculation gives only differences, so each functional is made to match one measured line of each element, which no shift depends on: Sn 3d5/2 at 484.9 eV from the Fermi level in white tin (as given by the X-Ray Data Booklet); Cl 2p3/2 at 207.39 eV in HCl gas (as given by Beach, 1985); Cu 2p3/2 at 932.7 eV from the Fermi level in copper (as given by the X-Ray Data Booklet).", "known_errors": "Our lab check was on faces of metals, clean and with atoms or small molecules. r²SCAN missed 19 measured shifts of the substrate's own top atoms by 0.07 eV on average, or 20% of their mean size (RPBE by 0.06 eV and PBEsol by 0.06 eV), and by 0.1 at most, and had the right sign in 15 of the 15 of 0.2 eV or more. It missed 34 binding energies by 0.20 eV on average, or 0.05% (RPBE by 0.26 eV and PBEsol by 0.27 eV), and by 0.7 at most. In a change of those from one species or surface to another it missed by 0.29 eV, or 23% of the changes' mean size. That met our own marks. It had no case like this one, with such a species on this sort of substrate, so these values' errors may be larger. The scale of Sn is set in a metallic crystal, and carries over to other materials less well. On such scales r²SCAN's binding energies of gases were off from measurements by -0.1 to +0.1 eV for Sn, -1.2 to -0.3 eV for Ti, -1.1 to -0.3 eV for Cr, +0.3 to +0.4 eV for Fe and +0.2 to +0.9 eV for Co (at most 0.3%), and no other element was tested. A distance between such a line and another element's has that error too, and shifts between like compounds should be surer. On the molecules by which we chose the PAW files, r²SCAN's shifts differed on average from those of all-electron PySCF, whose whole core relaxes, by 0.03 eV for Sn (1%; 5 molecules; 0.17 eV in the final-state part alone), 0.09 eV for Cl (3%; 7 molecules; 0.03 eV in the final-state part alone) and 0.09 eV for Cu (16%; 3 molecules; 0.10 eV in the final-state part alone). In tests on Al, Cu or Ru, a line moved by 0.02 eV on average and 0.07 at most with the holes twice as far apart, at the same coverage (6 holes, in PBEsol); by 0.01 eV on average and 0.02 at most with a finer k-mesh (6 holes, in PBEsol); by 0.04 eV on average and 0.14 at most with a cutoff of 600 eV and exact projectors (6 holes, in r²SCAN). At the top of a tall species the holes' distance moved one by 0.11 eV. No thicker slab of a metal was tested. No shift of a surface species from a free molecule was checked against measurements, and such a one also has the error of the face's vacuum level. The lines are for this coverage, and include the field of the species in the other cells. In three PBEsol tests outside metals, a quarter of the coverage moved a line by 0.14 to 0.37 eV, or 14 to 27% of the species' change to the vacuum level. A line also depends on its structure: bonds 0.02 Å shorter moved one molecule's Hf 4f by 0.22 eV.", "substrate": {"about": "Its own lines are of a hole in a supercell of 64 atoms of the bulk crystal, at the slab's calculated lattice. The scales' crystals have lattices of their own, so even a pure metal's line can differ a little from the one that sets its scale.", "binding_energy_eV": {"Cu 2p3/2": {"r²SCAN": 932.8, "RPBE": 932.81, "PBEsol": 932.81}}, "clean_face's_work_function_eV": {"r²SCAN": 4.85, "RPBE": 4.61, "PBEsol": 4.92}, "work_function_with_the_species_in_r²SCAN_eV": 4.86}, "lines": [{"line": "Sn 3d5/2", "atom": "Sn1", "which_is": "Sn in ClSn, bonded to Cl, and to 3 Cu of the surface", "atoms_like_it_with_itself": 1, "bond_lengths_ang": {"Cl": [2.7], "surface Cu": [2.71, 2.72, 2.75]}, "height_over_the_clean_face's_outermost_heavy_atom_ang": 2.3, "binding_energy_eV": {"r²SCAN": 485.66, "RPBE": 485.61, "PBEsol": 485.59}, "shifts": [{"from": "free SnCl4's Sn bonded to 4 Cl", "eV": {"r²SCAN": -4.48, "RPBE": -4.46, "PBEsol": -4.2}, "initial-state_part_in_r²SCAN_eV": -1.29, "final-state_part_in_r²SCAN_eV": -3.19}], "in_r²SCAN": {"bader_charge_without_and_with_the_hole_e": [0.8, 0.6], "species'_gain_of_bader_electrons_with_the_hole": 1.14, "correction_for_the_hole's_images_already_included_eV": 0.0}}, {"line": "Cl 2p3/2", "atom": "Cl2", "which_is": "Cl, bonded to 3 Cu of the surface", "atoms_like_it_with_itself": 3, "bond_lengths_ang": {"surface Cu": [2.37, 2.37, 2.41]}, "height_over_the_clean_face's_outermost_heavy_atom_ang": 1.9, "binding_energy_eV": {"r²SCAN": 198.3, "RPBE": 198.36, "PBEsol": 198.38}, "shifts": [{"from": "free SnCl4's Cl bonded to Sn", "eV": {"r²SCAN": -3.13, "RPBE": -3.19, "PBEsol": -2.96}, "initial-state_part_in_r²SCAN_eV": -0.26, "final-state_part_in_r²SCAN_eV": -2.87}], "in_r²SCAN": {"bader_charge_without_and_with_the_hole_e": [-0.55, -0.03], "species'_gain_of_bader_electrons_with_the_hole": 0.6, "range_of_the_like_atoms'_initial-state_shifts_from_this_one_eV": [-0.06, 0.22], "correction_for_the_hole's_images_already_included_eV": -0.01}}, {"line": "Cl 2p3/2", "atom": "Cl3", "which_is": "Cl in ClSn, bonded to Sn, and to 2 Cu of the surface", "atoms_like_it_with_itself": 1, "bond_lengths_ang": {"Sn": [2.7], "surface Cu": [2.41, 2.64]}, "height_over_the_clean_face's_outermost_heavy_atom_ang": 2.2, "binding_energy_eV": {"r²SCAN": 198.28, "RPBE": 198.33, "PBEsol": 198.35}, "shifts": [{"from": "free SnCl4's Cl bonded to Sn", "eV": {"r²SCAN": -3.15, "RPBE": -3.22, "PBEsol": -2.99}, "initial-state_part_in_r²SCAN_eV": -0.15, "final-state_part_in_r²SCAN_eV": -3.0}], "in_r²SCAN": {"bader_charge_without_and_with_the_hole_e": [-0.58, -0.04], "species'_gain_of_bader_electrons_with_the_hole": 0.66, "correction_for_the_hole's_images_already_included_eV": -0.01}}, {"line": "Cu 2p3/2", "atom": "Cu4", "which_is": "surface Cu bonded to 9 Cu, and to Cl and Sn of the species", "atoms_like_it_with_itself": 1, "bond_lengths_ang": {"Cu": "2.47 to 2.55", "species Cl": [2.47], "species Sn": [2.75]}, "height_over_the_clean_face's_outermost_heavy_atom_ang": 0.0, "binding_energy_eV": {"r²SCAN": 932.92, "RPBE": 932.91, "PBEsol": 932.91}, "shifts": [{"from": "the substrate's own line", "eV": {"r²SCAN": 0.11, "RPBE": 0.1, "PBEsol": 0.1}, "initial-state_part_in_r²SCAN_eV": 0.05, "final-state_part_in_r²SCAN_eV": 0.06}], "in_r²SCAN": {"bader_charge_without_and_with_the_hole_e": [0.03, 0.54], "correction_for_the_hole's_images_already_included_eV": 0.0}}, {"line": "Cu 2p3/2", "atom": "Cu5", "which_is": "surface Cu bonded to 9 Cu, and to Cl of the species", "atoms_like_it_with_itself": 10, "bond_lengths_ang": {"Cu": "2.48 to 2.57", "species Cl": [2.36]}, "height_over_the_clean_face's_outermost_heavy_atom_ang": 0.0, "binding_energy_eV": {"r²SCAN": 932.62, "RPBE": 932.61, "PBEsol": 932.62}, "shifts": [{"from": "the substrate's own line", "eV": {"r²SCAN": -0.19, "RPBE": -0.2, "PBEsol": -0.19}, "initial-state_part_in_r²SCAN_eV": -0.37, "final-state_part_in_r²SCAN_eV": 0.18}], "in_r²SCAN": {"bader_charge_without_and_with_the_hole_e": [0.15, 0.65], "range_of_the_like_atoms'_initial-state_shifts_from_this_one_eV": [-0.06, 0.07], "correction_for_the_hole's_images_already_included_eV": 0.0}}, {"line": "Cu 2p3/2", "atom": "Cu6", "which_is": "surface Cu bonded to 9 Cu, and to Sn of the species", "atoms_like_it_with_itself": 2, "bond_lengths_ang": {"Cu": "2.45 to 2.55", "species Sn": [2.72]}, "height_over_the_clean_face's_outermost_heavy_atom_ang": 0.0, "binding_energy_eV": {"r²SCAN": 932.9, "RPBE": 932.89, "PBEsol": 932.89}, "shifts": [{"from": "the substrate's own line", "eV": {"r²SCAN": 0.1, "RPBE": 0.08, "PBEsol": 0.08}, "initial-state_part_in_r²SCAN_eV": 0.03, "final-state_part_in_r²SCAN_eV": 0.07}], "in_r²SCAN": {"bader_charge_without_and_with_the_hole_e": [-0.05, 0.45], "correction_for_the_hole's_images_already_included_eV": 0.0}}], "agreement_of_the_functionals": {"shifts_whose_sign_they_agree_on": 4, "shifts_whose_sign_they_disagree_on": 0, "other_shifts_within_0.1_eV_of_zero_in_one_or_more": 2, "their_mean_span": "0.13 eV, or 7% of the shifts' mean size"}, "clean_face's_top_atoms'_binding_energies_in_r²SCAN_eV": ["Cu bonded to 9 Cu, 0.0 Å deep: 932.48", "Cu bonded to 12 Cu, 2.0 Å deep: 932.77"], "structure": {"about": "In Å, with z along the outward normal. The atoms with lines are numbered, and the rest of the species and the slab's nearest atoms follow.", "cell_ang": [[10.07, 0.0, 0.0], [-5.035, 8.721, 0.0], [0.0, 0.0, 19.0]], "atoms": ["Sn1 0.00 0.00 0.00", "Cl2 -2.49 2.97 -0.38", "Cl3 -1.00 -2.51 -0.12", "Cu4 1.29 -0.72 -2.31", "Cu5 -6.27 3.64 -2.25", "Cu6 -1.23 -0.71 -2.32", "Cl 2.44 -1.42 -0.24", "Cl -6.23 2.18 -0.39", "Cu -1.17 3.64 -2.23", "Cu -4.99 1.41 -2.26", "Cu -3.74 3.64 -2.26", "Cu -7.54 1.46 -2.25", "Cu 0.02 -2.92 -2.27", "Cu -2.48 1.41 -2.21", "Cu -2.47 0.01 -4.30", "Cu 0.06 -0.03 -4.34", "Cu 2.57 -0.01 -4.30", "Cu 1.30 -2.21 -4.30", "Cu -7.49 4.34 -4.30", "Cu 0.05 1.43 -2.30", "Cu -1.21 -2.20 -4.32", "Cu -4.98 4.33 -4.27", "Cu -3.73 -0.75 -2.31", "Cu -2.50 -2.92 -2.25", "Cu 2.58 -2.92 -2.27", "Cu -8.79 3.63 -2.31", "Cu -6.24 2.17 -4.31", "Cu 3.84 -0.76 -2.27", "Cu -1.22 2.17 -4.31", "Cu -8.75 2.16 -4.31", "Cu -3.71 -2.20 -4.32", "Cu 3.82 -2.19 -4.31"]}, "run_times": ["the ground state of a slab in VASP, in PBEsol and then RPBE and then r²SCAN (69 atoms): 1,592 s on 16 vCPUs (AMD EPYC).", "a core hole of a slab in VASP, in PBEsol and then RPBE and then r²SCAN, 6 runs (69 atoms): 1,246 to 2,214 s each on 16 vCPUs (AMD EPYC)."]}